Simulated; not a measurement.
{"material": "amorphous SiO₂/largely crystalline HfO₂ with an oxide layer of 50% Mg and 50% W, at 3.6×10¹⁴ cations/cm²", "family": "thinner and thicker dipole layers between amorphous silica and largely crystalline hafnia", "design": {"dopant": "Mg", "codopant": "W", "share": 50, "cations": 4}, "added_cations_1e14_per_cm2": {"Mg": 1.81, "W": 1.81}, "method": "Learned potentials made this structure. NEP89 quenched the two films, and PET-MAD relaxed them, and then, with every mass set to 25 u, melted the middle of the stack at 5000 K, held it at 3200 K for 4.5 ps, cooled it to 1400 K in 9 ps and then to 100 K, and relaxed it. r²SCAN at 500 eV (PAW, Γ point, dipole correction) then relaxed it for up to 12 steps, towards 0.12 eV/Å. Atoms tagged 0 stayed where the potentials put them, and those tagged 2 moved as one body. The undoped stacks' and crystalline oxides' values were calculated beforehand in the DFT code, with the same PAW files. A threshold shift is the vacuum step of a blank, which is the same stack with a layer of HfO₂, less this stack's. The blank's layer has as many cations as this one. What HSE06 adds to the blank is taken from a blank with eight. No cell was tested for whether bonds still join the silica to the hafnia.", "check_against_measurements": "At this dose the method failed its check. With La, Al and Y, mean shifts from the blank were 0.165 V off, where predicting no shift gives 0.166, though the three came out in the measured order. From the stack with no layer, which wasn't the check's zero, they were 0.05 V off. The measured values were interpolated or scaled from other doses, and the other elements and quantities are unchecked at this one. Measured with Mg alone, in other stacks: −0.2 V (Ritzenthaler et al., ICICDT 2015) and −0.5 V (Sato et al., VLSI Symposium 2008), both at unknown doses. No measured shift was compared for W.", "limits": "There is no silicon channel, gate metal or fixed charge, and the layer was put at the interface by hand. The potentials have no explicit long-range electrostatics. PET-MAD's energies favour large dipoles more than r²SCAN's do, so it probably exaggerates differences between layers. The slab's free faces can set its gap. The melt's height is fixed by an assumed volume for each oxide, which the added thickness mostly repeats.", "note": "This is one small glass. Its step scatters from glass to glass by 0.6 to 1.2 V, depending on the layer, so only the mean of many is a prediction. A state's shares are as the DFT code divides it among the atoms, and another division would give other shares.", "zero_of_the_shifts": "The blank only adds HfO₂ to HfO₂, which should shift nothing, yet its vacuum step lies 0.21 ± 0.05 V from that of the stack with no layer, for an unknown cause. So the zero of these shifts is unsure by about that much, and those from the blank were mostly more negative than the measured ones.", "threshold_shift_of_all_cells_V": {"mean": -0.209, "standard_error": 0.069, "cells": 128, "mean_from_the_stack_with_no_layer": 0.004}, "r2SCAN": {"vacuum_step_hafnia_less_silica_eV": -1.74, "slab_gap_eV": 1.541, "highest_filled_state_shares": {"O": 0.95, "Si": 0.03, "Hf": 0.0, "W": 0.0, "Mg": 0.02}, "lowest_empty_state_shares": {"O": 0.39, "Si": 0.02, "Hf": 0.03, "W": 0.56, "Mg": 0.0}, "threshold_shift_V": 1.448, "largest_force_left_eV_per_angstrom": 0.098, "dopants": {"Mg": {"effective_coordination_number": 4.72, "oxygen_bond_angstrom": 2.057, "share_of_its_oxygens_on_Si": 0.55, "share_of_its_oxygens_on_Hf": 0.64}, "W": {"effective_coordination_number": 4.51, "oxygen_bond_angstrom": 1.831, "share_of_its_oxygens_on_Si": 0.2, "share_of_its_oxygens_on_Hf": 0.6}}, "Si_O_Si_bridges": 43, "oxygens_on_one_Si": 10, "O_O_bonds": 0}, "structure_from_the_learned_potentials": {"cell_angstrom": [10.5, 10.5, 28.0], "elements": "O O O O Si O O Si O Si O Si O O O O O Si Si O O Si Si Si O Si O O O Si O O O Si Si O O O Si O Si O O Si O Si O O Si O O O O O Si O O O O O O Si O Si Si O O O Si O O Si O O Hf O O O O O Hf O Hf Hf O O O Hf Hf O Hf Hf O O Hf Hf O O O O O O O O O Hf O O Hf Hf O O O O O O O Hf O O O Hf Hf Hf O Hf Hf O O O Hf O O O Hf O O O Hf O Hf O Hf O W W O Mg Mg O O O O O O O", "tags": "111010101100111010101010011111110101000001110000000000011001110011110001112212122212112122222111111122121221212212112121112111222212211221112122111111111111", "positions_angstrom": [[4.109, 8.309, 15.401], [7.384, 7.741, 9.991], [6.107, 5.243, 10.732], [5.884, 2.443, 5.578], [9.764, 1.658, 10.812], [0.564, 1.267, 5.493], [4.938, 3.003, 11.312], [8.22, 1.629, 8.378], [9.114, 6.16, 9.274], [2.368, 5.412, 10.37], [4.979, 0.571, 7.344], [3.121, 4.092, 7.761], [4.887, 7.407, 10.426], [0.562, 9.176, 9.82], [1.476, 10.264, 12.088], [8.508, 2.124, 5.339], [9.484, 7.001, 15.345], [9.2, 8.319, 5.956], [1.663, 8.292, 9.071], [8.0, 7.351, 5.35], [5.51, 0.738, 10.001], [5.835, 0.018, 8.597], [6.363, 6.862, 10.886], [1.862, 1.843, 8.856], [3.276, 1.653, 5.71], [4.453, 8.043, 9.004], [8.489, 2.034, 9.894], [3.232, 4.941, 9.104], [9.983, 5.57, 12.686], [4.987, 7.06, 16.079], [5.262, 4.854, 13.216], [1.656, 6.843, 9.916], [7.012, 6.582, 7.626], [6.521, 5.774, 13.646], [3.934, 6.487, 6.248], [3.134, 8.912, 9.341], [9.583, 1.3, 7.575], [5.411, 6.386, 5.554], [4.66, 1.943, 6.528], [0.157, 7.94, 5.306], [6.974, 6.236, 6.025], [9.552, 0.12, 11.329], [3.16, 1.865, 9.794], [4.925, 4.57, 11.64], [1.915, 0.639, 7.764], [9.534, 1.0, 5.972], [1.792, 3.168, 7.893], [2.84, 7.321, 5.389], [8.152, 7.243, 8.587], [7.395, 0.229, 8.19], [2.162, 9.77, 5.503], [4.149, 7.168, 7.69], [7.429, 4.682, 5.707], [3.195, 5.057, 6.473], [1.643, 8.293, 5.886], [3.91, 0.72, 12.066], [1.6, 5.316, 14.124], [9.048, 9.944, 5.704], [7.467, 2.858, 7.62], [6.749, 6.932, 12.498], [3.482, 5.313, 11.539], [4.389, 1.587, 10.785], [4.41, 3.12, 7.617], [1.981, 0.748, 6.118], [2.474, 0.796, 12.809], [0.616, 1.748, 9.891], [5.662, 8.958, 8.542], [1.992, 2.302, 12.99], [7.337, 3.072, 6.012], [9.196, 7.953, 7.558], [1.437, 8.235, 7.483], [0.216, 9.499, 11.381], [7.34, 0.683, 18.359], [8.782, 6.429, 17.848], [2.233, 0.574, 22.266], [0.481, 6.973, 22.69], [1.719, 9.532, 16.614], [2.237, 9.821, 20.682], [7.665, 9.213, 15.085], [5.734, 9.828, 20.678], [9.232, 0.576, 22.264], [5.734, 7.301, 20.879], [9.054, 10.164, 18.632], [5.733, 0.578, 22.262], [4.847, 2.831, 18.176], [0.572, 8.408, 18.902], [5.733, 2.051, 20.872], [4.139, 1.941, 16.629], [7.485, 8.415, 21.162], [7.484, 4.533, 22.635], [5.733, 5.828, 22.267], [0.485, 3.161, 21.164], [3.985, 4.532, 22.638], [0.228, 3.222, 18.833], [8.386, 3.143, 14.887], [0.813, 2.006, 17.437], [2.348, 3.127, 16.316], [0.406, 0.534, 18.821], [1.102, 4.607, 10.923], [0.632, 5.382, 17.359], [0.484, 4.531, 22.635], [9.234, 7.296, 20.869], [6.067, 2.487, 15.853], [7.487, 6.975, 22.689], [7.573, 8.751, 19.071], [7.484, 3.165, 21.161], [2.234, 7.294, 20.876], [7.693, 4.752, 14.021], [3.982, 8.413, 21.166], [6.764, 2.487, 17.738], [7.484, 9.783, 22.637], [0.482, 9.78, 22.632], [7.584, 3.622, 19.125], [2.234, 2.044, 20.874], [4.977, 0.205, 17.11], [3.894, 8.843, 18.981], [3.982, 6.974, 22.694], [10.485, 7.331, 17.183], [9.235, 2.047, 20.874], [1.561, 7.257, 15.802], [2.604, 1.163, 17.864], [2.116, 5.13, 16.005], [3.983, 3.164, 21.164], [0.631, 3.823, 12.89], [9.76, 2.661, 12.056], [9.229, 4.611, 18.485], [2.233, 5.824, 22.267], [5.733, 4.579, 20.68], [3.983, 1.724, 22.69], [3.985, 9.782, 22.639], [2.114, 9.822, 18.615], [7.482, 1.725, 22.687], [9.231, 9.824, 20.679], [2.074, 8.082, 13.52], [5.756, 9.477, 18.461], [9.234, 4.574, 20.678], [0.484, 1.722, 22.693], [8.425, 3.569, 16.843], [0.22, 6.986, 13.797], [2.784, 0.136, 14.353], [9.233, 5.827, 22.261], [9.668, 1.005, 16.631], [0.484, 8.41, 21.161], [2.236, 4.573, 20.683], [9.081, 10.242, 15.254], [2.451, 8.916, 15.029], [10.319, 8.073, 12.047], [10.157, 6.181, 10.801], [7.755, 7.501, 16.272], [3.95, 5.885, 16.394], [5.894, 7.794, 17.2], [6.193, 6.586, 15.064], [10.276, 3.385, 14.737], [8.46, 1.159, 14.308], [9.249, 9.053, 16.972], [10.492, 9.48, 14.486]]}, "structure_after_r2SCAN": {"cell_angstrom": [10.5, 10.5, 28.0], "elements": "O O O O Si O O Si O Si O Si O O O O O Si Si O O Si Si Si O Si O O O Si O O O Si Si O O O Si O Si O O Si O Si O O Si O O O O O Si O O O O O O Si O Si Si O O O Si O O Si O O Hf O O O O O Hf O Hf Hf O O O Hf Hf O Hf Hf O O Hf Hf O O O O O O O O O Hf O O Hf Hf O O O O O O O Hf O O O Hf Hf Hf O Hf Hf O O O Hf O O O Hf O O O Hf O Hf O Hf O W W O Mg Mg O O O O O O O", "tags": "111010101100111010101010011111110101000001110000000000011001110011110001112212122212112122222111111122121221212212112121112111222212211221112122111111111111", "positions_angstrom": [[4.302, 8.458, 15.254], [7.397, 7.803, 9.963], [6.149, 5.306, 10.718], [5.884, 2.443, 5.578], [9.772, 1.716, 10.812], [0.564, 1.267, 5.493], [4.973, 3.069, 11.271], [8.22, 1.629, 8.378], [9.097, 6.159, 9.294], [2.409, 5.449, 10.365], [4.979, 0.571, 7.344], [3.121, 4.092, 7.761], [4.896, 7.448, 10.417], [0.586, 9.234, 9.786], [1.55, 10.342, 12.009], [8.508, 2.124, 5.339], [9.632, 7.14, 15.291], [9.2, 8.319, 5.956], [1.685, 8.328, 9.06], [8.0, 7.351, 5.35], [5.529, 0.772, 9.985], [5.835, 0.018, 8.597], [6.382, 6.926, 10.862], [1.862, 1.843, 8.856], [3.276, 1.653, 5.71], [4.457, 8.059, 8.986], [8.483, 2.043, 9.894], [3.254, 4.937, 9.106], [10.063, 5.654, 12.672], [5.15, 7.239, 16.017], [5.332, 4.919, 13.202], [1.693, 6.879, 9.903], [7.012, 6.582, 7.626], [6.596, 5.857, 13.603], [3.934, 6.487, 6.248], [3.154, 8.952, 9.318], [9.583, 1.3, 7.575], [5.411, 6.386, 5.554], [4.66, 1.943, 6.528], [0.157, 7.94, 5.306], [6.974, 6.236, 6.025], [9.591, 0.182, 11.356], [3.159, 1.879, 9.801], [4.97, 4.631, 11.624], [1.915, 0.639, 7.764], [9.534, 1.0, 5.972], [1.792, 3.168, 7.893], [2.84, 7.321, 5.389], [8.152, 7.243, 8.587], [7.395, 0.229, 8.19], [2.162, 9.77, 5.503], [4.149, 7.168, 7.69], [7.429, 4.682, 5.707], [3.195, 5.057, 6.473], [1.643, 8.293, 5.886], [3.982, 0.799, 12.063], [1.7, 5.386, 14.074], [9.048, 9.944, 5.704], [7.467, 2.858, 7.62], [6.771, 7.026, 12.465], [3.525, 5.37, 11.536], [4.423, 1.646, 10.758], [4.41, 3.12, 7.617], [1.981, 0.748, 6.118], [2.524, 0.874, 12.754], [0.616, 1.776, 9.885], [5.668, 8.962, 8.521], [2.041, 2.376, 12.936], [7.337, 3.072, 6.012], [9.196, 7.953, 7.558], [1.437, 8.235, 7.483], [0.268, 9.577, 11.346], [7.553, 0.921, 18.318], [8.973, 6.646, 17.788], [2.434, 0.843, 22.167], [0.682, 7.241, 22.591], [1.885, 9.543, 16.566], [2.438, 10.09, 20.583], [7.777, 9.331, 15.016], [5.935, 10.097, 20.579], [9.434, 0.844, 22.165], [5.935, 7.57, 20.78], [9.266, 10.378, 18.525], [5.934, 0.847, 22.164], [5.002, 3.056, 18.094], [0.709, 8.665, 18.831], [5.934, 2.32, 20.774], [4.331, 2.171, 16.544], [7.686, 8.684, 21.063], [7.685, 4.801, 22.536], [5.934, 6.096, 22.168], [0.686, 3.429, 21.065], [4.186, 4.8, 22.54], [0.432, 3.432, 18.703], [8.422, 3.254, 14.852], [0.952, 2.218, 17.271], [2.527, 3.335, 16.218], [0.611, 0.779, 18.7], [1.147, 4.642, 10.913], [0.813, 5.604, 17.301], [0.685, 4.799, 22.536], [9.435, 7.565, 20.77], [6.31, 2.727, 15.783], [7.688, 7.244, 22.59], [7.768, 8.979, 18.973], [7.686, 3.433, 21.062], [2.435, 7.562, 20.777], [7.797, 4.855, 13.923], [4.184, 8.682, 21.067], [6.946, 2.707, 17.705], [7.685, 10.051, 22.538], [0.683, 10.049, 22.534], [7.758, 3.871, 19.046], [2.435, 2.312, 20.776], [5.231, 0.465, 17.028], [4.094, 9.113, 18.895], [4.183, 7.242, 22.595], [10.66, 7.553, 17.095], [9.436, 2.315, 20.776], [1.687, 7.382, 15.652], [2.756, 1.311, 17.619], [2.276, 5.317, 15.943], [4.184, 3.433, 21.065], [0.675, 3.888, 12.887], [9.785, 2.752, 12.031], [9.425, 4.821, 18.387], [2.434, 6.093, 22.169], [5.934, 4.848, 20.581], [4.184, 1.992, 22.591], [4.186, 10.05, 22.54], [2.29, 10.043, 18.511], [7.684, 1.994, 22.589], [9.432, 10.093, 20.58], [2.217, 8.187, 13.427], [5.958, 9.706, 18.371], [9.436, 4.842, 20.579], [0.685, 1.99, 22.594], [8.6, 3.753, 16.791], [0.341, 7.078, 13.731], [2.822, 0.243, 14.298], [9.434, 6.095, 22.162], [9.783, 1.148, 16.558], [0.686, 8.678, 21.062], [2.437, 4.841, 20.584], [9.181, 10.38, 15.166], [2.61, 9.01, 14.935], [10.393, 8.151, 12.013], [10.202, 6.204, 10.774], [7.917, 7.653, 16.219], [4.091, 6.093, 16.359], [6.053, 7.998, 17.12], [6.334, 6.674, 15.029], [10.352, 3.441, 14.735], [8.537, 1.291, 14.237], [9.392, 9.224, 16.876], [10.588, 9.635, 14.384]]}, "run_times": ["melt and quench of 2 cells with the learned potential PET-MAD, 64 runs (156 atoms): 2,168 to 6,032 s each on 4 vCPUs (AMD EPYC, Intel Xeon).", "r²SCAN relaxation, 128 runs (156 atoms): 76 to 901 s each on 16 vCPUs (AMD EPYC, Intel Xeon).", "HSE06 single point, 4 runs (156 atoms): 387 to 695 s each on 16 vCPUs (AMD EPYC)."]}